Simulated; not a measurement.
{"material": "amorphous LaYO₃ on GaN", "family": "amorphous insulators on GaN and silicon carbide", "design": {"channel": "GaN", "host": "Y", "guest": "La", "share": 0.5, "nitrogen": 0}, "what": "one cell of amorphous LaYO₃", "formula": "La19Y19O57", "method": "Quenched from the melt with the learned potential PET-MAD, which also gave the vibrations, and relaxed with its cell in r²SCAN (our DFT code). The gap with vibrations is from one snapshot, so its difference from the gap at rest is noisy. A gap is at Γ. It passes over one filled level for every 20 anions, and up to as many empty ones that are spread over fewer than ten atoms. The optical permittivity is from r²SCAN in VASP.", "check_against_measurements": {"summary": "Barriers for holes were compared with 18 photoemission values from three groups, mostly of simple oxides on GaN. A change of insulator within one group's values was 0.63 eV off, against 1.03 eV for predicting no change, but among the metal oxides alone it was hardly better than predicting no change. Barriers for electrons failed the same check (1.6 eV off, no better than no change), and oxynitrides, the interface's own dipole and the other properties are unchecked.", "properties": {"barrier for holes": {"bar": "missed, with an error in a change of 0.63 eV, where 0.5 was allowed and predicting no change gives 1.03", "least_change_taken_as_resolved": "0.65 eV"}}, "failed": {"barrier for electrons": "an error in a change of 1.63 eV, against a bar of 0.50 and 1.60 for predicting no change"}}, "caveats": ["The hybrid's gaps of these glasses can miss those of real films by about 2 eV either way. Silica's is 9.9 eV against a measured 8.9 (Afanas'ev and Stesmans, 2000), and MgO's barriers on GaN are 2.3 eV for holes and 0.1 for electrons, against a measured 1.2 and 2.8 (Supardan and colleagues, 2019)."], "caution": "Some of these results are doubtful; see the notes after them.", "quench_ps": 13.8, "partly_crystallised": false, "density_g_cm3": 5.418, "optical_permittivity_zz": 3.919, "gap_ev": {"r2scan": 3.682, "hse06": 4.678, "dielectric_dependent_pbe0": 5.456, "dielectric_dependent_pbe0_with_vibrations": 5.29}, "cations": {"La": {"anions_around": 6.105, "median_bond_angstrom": 2.445}, "Y": {"anions_around": 6.0, "median_bond_angstrom": 2.29}}, "largest_force_left_ev_angstrom": 0.049, "structure_from_learned_potential": {"lattice_angstrom": [[11.723, 0.0, 0.0], [0.0, 11.723, 0.0], [0.0, 0.0, 11.723]], "sites_fractional": [["La", 0.1089, 0.2238, 0.104], ["O", 0.6166, 0.0934, 0.6409], ["La", 0.2951, 0.8796, 0.5108], ["La", 0.152, 0.4112, 0.8299], ["O", 0.8325, 0.4814, 0.2273], ["La", 0.6531, 0.2802, 0.592], ["La", 0.4346, 0.6333, 0.3705], ["O", 0.2656, 0.5741, 0.9129], ["O", 0.5272, 0.82, 0.1129], ["Y", 0.6756, 0.0908, 0.8187], ["O", 0.0588, 0.2225, 0.5947], ["O", 0.2725, 0.0965, 0.068], ["O", 0.2363, 0.3183, 0.9815], ["Y", 0.1263, 0.7271, 0.8246], ["O", 0.6662, 0.6365, 0.3837], ["La", 0.0808, 0.8366, 0.259], ["O", 0.2745, 0.821, 0.9024], ["La", 0.6778, 0.8173, 0.2636], ["O", 0.8194, 0.872, 0.9718], ["O", 0.7338, 0.0036, 0.1948], ["O", 0.2593, 0.0463, 0.8332], ["Y", 0.869, 0.8486, 0.796], ["O", 0.9696, 0.6304, 0.8967], ["Y", 0.8402, 0.3108, 0.278], ["La", 0.6496, 0.6014, 0.5908], ["Y", 0.9215, 0.5501, 0.0651], ["O", 0.7773, 0.7564, 0.6257], ["Y", 0.3717, 0.392, 0.6198], ["O", 0.4919, 0.3119, 0.9946], ["O", 0.0482, 0.8914, 0.853], ["O", 0.0317, 0.6063, 0.2155], ["Y", 0.8757, 0.2962, 0.9113], ["O", 0.9042, 0.1687, 0.1924], ["O", 0.4739, 0.4985, 0.2281], ["La", 0.3798, 0.966, 0.2163], ["O", 0.765, 0.4298, 0.9987], ["O", 0.4376, 0.8275, 0.3578], ["O", 0.9001, 0.9846, 0.6788], ["Y", 0.882, 0.5675, 0.7394], ["Y", 0.6184, 0.4321, 0.8737], ["O", 0.2544, 0.3568, 0.2233], ["O", 0.2994, 0.2911, 0.7553], ["La", 0.3913, 0.6428, 0.7371], ["O", 0.7174, 0.2817, 0.7859], ["O", 0.2343, 0.9868, 0.3437], ["La", 0.3616, 0.4444, 0.0593], ["O", 0.4509, 0.5813, 0.5551], ["O", 0.2452, 0.7469, 0.669], ["Y", 0.6529, 0.5003, 0.1512], ["O", 0.1776, 0.0146, 0.5798], ["O", 0.0456, 0.9753, 0.1245], ["O", 0.1225, 0.784, 0.4512], ["La", 0.4198, 0.9288, 0.8021], ["O", 0.7067, 0.5925, 0.8016], ["O", 0.8867, 0.7863, 0.3298], ["O", 0.8045, 0.2392, 0.4516], ["O", 0.9809, 0.0058, 0.3974], ["La", 0.0777, 0.0798, 0.7373], ["O", 0.0118, 0.1531, 0.9357], ["Y", 0.1419, 0.626, 0.5511], ["O", 0.5146, 0.079, 0.9097], ["O", 0.4735, 0.3024, 0.4934], ["O", 0.4817, 0.1319, 0.2399], ["O", 0.2305, 0.509, 0.6731], ["Y", 0.8794, 0.0235, 0.0616], ["Y", 0.815, 0.0651, 0.3543], ["O", 0.7295, 0.9301, 0.439], ["La", 0.1231, 0.1308, 0.4313], ["Y", 0.9457, 0.3552, 0.5423], ["O", 0.2519, 0.5559, 0.4085], ["La", 0.6615, 0.7461, 0.9581], ["O", 0.0063, 0.3875, 0.0236], ["La", 0.4491, 0.3082, 0.3053], ["La", 0.3725, 0.7191, 0.035], ["O", 0.4837, 0.7555, 0.8711], ["O", 0.768, 0.1474, 0.9723], ["La", 0.6114, 0.1638, 0.0973], ["O", 0.0045, 0.7002, 0.675], ["O", 0.7856, 0.4641, 0.581], ["O", 0.5363, 0.5531, 0.0012], ["O", 0.5277, 0.4345, 0.7085], ["O", 0.6769, 0.9062, 0.7908], ["O", 0.0008, 0.5279, 0.4671], ["Y", 0.1739, 0.957, 0.9887], ["O", 0.4737, 0.8406, 0.6291], ["O", 0.6501, 0.3154, 0.2268], ["O", 0.7441, 0.6667, 0.1276], ["Y", 0.3533, 0.1901, 0.9102], ["Y", 0.6464, 0.9095, 0.6043], ["La", 0.936, 0.8537, 0.5237], ["O", 0.9582, 0.3971, 0.7531], ["Y", 0.1247, 0.47, 0.3083], ["O", 0.2444, 0.8343, 0.133], ["O", 0.0214, 0.3195, 0.3599], ["Y", 0.8673, 0.6088, 0.3514]]}, "structure_after_r2scan": {"lattice_angstrom": [[10.882, -0.113, -0.249], [-0.113, 12.106, -0.205], [-0.249, -0.205, 12.202]], "sites_fractional": [["La", 0.1388, 0.2127, 0.1288], ["O", 0.6306, 0.1254, 0.6232], ["La", 0.2562, 0.8784, 0.516], ["La", 0.1733, 0.4253, 0.8512], ["O", 0.8523, 0.4811, 0.2302], ["La", 0.6334, 0.3128, 0.6078], ["La", 0.4525, 0.641, 0.3967], ["O", 0.3114, 0.5443, 0.9465], ["O", 0.5601, 0.7648, 0.1143], ["Y", 0.6705, 0.1154, 0.8064], ["O", 0.1066, 0.2697, 0.5508], ["O", 0.3052, 0.0917, 0.0725], ["O", 0.2325, 0.3106, 0.9938], ["Y", 0.1123, 0.7178, 0.8082], ["O", 0.7035, 0.6443, 0.3559], ["La", 0.1101, 0.8159, 0.237], ["O", 0.2611, 0.8106, 0.9035], ["La", 0.6999, 0.8236, 0.2466], ["O", 0.787, 0.8827, 0.9603], ["O", 0.6968, 0.0069, 0.1792], ["O", 0.2326, 0.0394, 0.8266], ["Y", 0.8429, 0.906, 0.7943], ["O", 0.0273, 0.5749, 0.9055], ["Y", 0.8479, 0.306, 0.2229], ["La", 0.7485, 0.6379, 0.5959], ["Y", 0.9459, 0.5286, 0.0675], ["O", 0.7936, 0.8322, 0.619], ["Y", 0.2955, 0.3505, 0.6078], ["O", 0.4926, 0.3015, 0.9664], ["O", 0.0277, 0.8666, 0.8411], ["O", 0.0786, 0.6013, 0.2149], ["Y", 0.8946, 0.2596, 0.9261], ["O", 0.9098, 0.1307, 0.2323], ["O", 0.4778, 0.5134, 0.2535], ["La", 0.3862, 0.9717, 0.2431], ["O", 0.8119, 0.4444, 0.9462], ["O", 0.3825, 0.8145, 0.3618], ["O", 0.8745, 0.082, 0.7821], ["Y", 0.8828, 0.4911, 0.7811], ["Y", 0.6124, 0.42, 0.8811], ["O", 0.2817, 0.3428, 0.2362], ["O", 0.2571, 0.2617, 0.7543], ["La", 0.4292, 0.6095, 0.725], ["O", 0.7146, 0.2945, 0.7919], ["O", 0.2055, 0.9912, 0.3319], ["La", 0.3921, 0.4263, 0.0771], ["O", 0.539, 0.6479, 0.5721], ["O", 0.2463, 0.7366, 0.6637], ["Y", 0.6631, 0.5311, 0.1852], ["O", 0.1049, 0.0067, 0.5619], ["O", 0.028, 0.9163, 0.106], ["O", 0.083, 0.757, 0.4536], ["La", 0.4184, 0.9128, 0.8026], ["O", 0.7069, 0.5909, 0.7816], ["O", 0.9043, 0.8158, 0.3072], ["O", 0.7599, 0.2843, 0.4002], ["O", 0.8943, 0.0833, 0.4611], ["La", 0.0805, 0.1315, 0.715], ["O", 0.023, 0.1192, 0.9892], ["Y", 0.1291, 0.6132, 0.5596], ["O", 0.5011, 0.0768, 0.8979], ["O", 0.4458, 0.3135, 0.5021], ["O", 0.5205, 0.135, 0.2815], ["O", 0.2322, 0.5035, 0.6837], ["Y", 0.8686, 0.018, 0.0755], ["Y", 0.7347, 0.0987, 0.3448], ["O", 0.6898, 0.9375, 0.4128], ["La", 0.0751, 0.1327, 0.3998], ["Y", 0.93, 0.3571, 0.4912], ["O", 0.2717, 0.5345, 0.4453], ["La", 0.69, 0.7112, 0.959], ["O", 0.9797, 0.3432, 0.0839], ["La", 0.4847, 0.3173, 0.3239], ["La", 0.3773, 0.7138, 0.0273], ["O", 0.495, 0.7373, 0.8674], ["O", 0.7515, 0.1528, 0.9912], ["La", 0.5735, 0.1502, 0.082], ["O", 0.9766, 0.6289, 0.6805], ["O", 0.8068, 0.4433, 0.6043], ["O", 0.5691, 0.5374, 0.0212], ["O", 0.4895, 0.4223, 0.7226], ["O", 0.6393, 0.939, 0.7601], ["O", 0.9996, 0.5177, 0.4413], ["Y", 0.1593, 0.9522, 0.9777], ["O", 0.4281, 0.9275, 0.6148], ["O", 0.6396, 0.333, 0.1789], ["O", 0.8052, 0.6571, 0.122], ["Y", 0.3364, 0.1807, 0.9027], ["Y", 0.6174, 0.9503, 0.5829], ["La", 0.921, 0.8973, 0.4889], ["O", 0.9902, 0.3316, 0.7907], ["Y", 0.1506, 0.4607, 0.3152], ["O", 0.2733, 0.8545, 0.1256], ["O", 0.0277, 0.3158, 0.3301], ["Y", 0.9084, 0.6298, 0.3242]]}, "notes_on_the_results": {"known_limit": "Against 12 measured cases on GaN and SiC, ten of this method's conduction edges were within about 0.8 eV, as often high as low. MgO's was about 3 eV too low, and that of an oxide of Al and Ti 1.5 eV too high. So a change in the barrier for electrons between insulators was no better than predicting none. "}, "run_times": ["r²SCAN and HSE06 on the channel's crystal in our DFT code (4 atoms): 11 s on 16 vCPUs (Intel Xeon).", "melt, quench and vibrations of the glass with PET-MAD, 6 runs (95 atoms): 1,310 to 1,797 s each on 4 vCPUs (AMD EPYC).", "r²SCAN relaxation of the glass in our DFT code, 6 runs (95 atoms): 314 to 618 s each on 16 vCPUs (AMD EPYC, Intel Xeon).", "levels of the glass in our DFT code, once with HSE06 and twice with dielectric-dependent PBE0, 6 runs (95 atoms): 247 to 301 s each on 16 vCPUs (AMD EPYC).", "melt and quench of the insulator on the channel with PET-MAD, 10 runs (277 atoms): 703 to 1,420 s each on 16 vCPUs (AMD EPYC, Intel Xeon).", "r²SCAN relaxation of the stack in our DFT code, 10 runs (367 atoms): 525 to 2,185 s each on 16 vCPUs (AMD EPYC, Intel Xeon)."]}